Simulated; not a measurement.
{"formula": "Sr3Fe2Ge3O12", "space_group": "Ia-3d", "property": "orbital make-up of the electronic states", "method": {"name": "r²SCAN+U (U = 2.5 eV on Fe), with Löwdin's projections of the states", "program": "our DFT code", "known_error": "In our tests on eleven compounds of Cr to Ni, VASP's U, which acts on other orbitals than our DFT code's, gave the d states 1 to 9 points more of the valence edge, in one made the lowest empty state another band's, and moved the d states' centre up by up to 0.4 eV and the anion's p down by up to 0.6 in the five where those were compared, while another choice of orbitals often changes a share by 10 to 60% of itself."}, "notes": ["Our DFT code projects the states on free atoms' orbitals, made orthogonal by Löwdin's method, and our own script averages over energy, so counts and shares are approximate.", "A shell's centre is the mean energy of the middle 80% of its filled states, over all its element's atoms, and its marks are the means around their 10% and 90% points. Its count includes its share of the bonds, so a formally empty shell has one too.", "What a shell has below the lowest energy that is counted, as in the 2s bands of N, O and F, is left out, so its count can be short.", "Energies are from the valence-band top, and states are counted down to −12 eV, or −17 for Ge 4s. A shell may have gaps between its marks, so its centre is a mean and needn't be a level. Weight in a distant band can pull a mark far out, and the centre too.", "The U lowers the filled states of the shell that it acts on and raises the empty ones, so these figures depend on its size.", "The shares of the highest filled and the lowest empty state are means over any states that are degenerate with them. Those within 0.3 eV can differ, since a flatter band nearby can outweigh that state.", "The rest of the states lies in shells that aren't named, such as most elements' outer s, or in no orbital, as between the atoms. Most metals' empty p shells aren't projected on, so their neighbours' counts and shares take in part of that weight.", "The empty d shell of Sr is projected on for the shares, and not for the counts.", "The d shell of Sr is wide enough to take in part of the neighbours' states, so its weight in the filled states can be too high.", "The remaining notes are on the crystal's structure and ground state.", "In our tests on oxides, the gap in r²SCAN with a U missed measured ones by 0.5 eV on average, and was about as often too wide as too narrow.", "r²SCAN+U can choose the wrong magnetic order, or give one to a crystal that really has none."], "structure": {"cell": {"a": 12.639}, "sites": [["Sr", "24c", 0.125, 0, 0.25], ["Fe", "16a", 0, 0, 0], ["Ge", "24d", 0.375, 0, 0.25], ["O", "96h", 0.0379, 0.0472, 0.6505]], "relaxed_in": "r²SCAN+U (U = 2.5 eV on Fe)", "starting_structure": "a guess, made by putting other elements into another crystal's structure, and relaxing or resizing it with learned potentials"}, "values": {"filled_shells": {"Fe 3d": {"electrons_per_atom": 5.6, "centre_eV": -5.46, "lower_mark_eV": -6.9, "upper_mark_eV": -1.6}, "Ge 4s": {"electrons_per_atom": 0.5, "centre_eV": -6.87, "lower_mark_eV": -7.5, "upper_mark_eV": -4.9}, "Ge 4p": {"electrons_per_atom": 1.0, "centre_eV": -3.67, "lower_mark_eV": -5.1, "upper_mark_eV": -2.0}, "O 2p": {"electrons_per_atom": 5.1, "centre_eV": -1.99, "lower_mark_eV": -5.1, "upper_mark_eV": -0.4}}, "shares_within_0.3_eV_of_the_valence_band_top_percent": {"O 2p": 84, "Fe 3d": 11, "Sr 4d": 2, "Ge 4p": 1, "the rest": 3}, "shares_within_0.3_eV_of_the_conduction_band_bottom_percent": {"Fe 3d": 89, "O 2p": 6, "Ge 4s": 2, "Ge 4p": 1, "Sr 4d": 1, "the rest": 2}, "shares_of_the_highest_filled_state_percent": {"O 2p": 85, "Fe 3d": 11, "Sr 4d": 1, "the rest": 3}, "shares_of_the_lowest_empty_state_percent": {"Fe 3d": 81, "Ge 4s": 5, "O 2p": 5, "Sr 4d": 2, "Ge 4p": 1, "the rest": 6}}, "ground_state": {"method": "r²SCAN+U", "program": "our DFT code", "energy_above_hull_meV_per_atom": 0, "magnetic_order": "antiferromagnetic"}, "run_times": {"this_property": ["Our DFT code, r²SCAN+U single point with density of states, 2 runs (160 atoms, 3×3×3 k-mesh, 5×5×5 k-mesh for the density of states, spin-polarised): 23 to 37 min each on 16 vCPUs.", "Of these, the runs added for the analysis of the shells (methods run: r²SCAN+U) used 6.0 vCPU-hours.", "Of these, the runs added for the analysis of the band edges (methods run: r²SCAN+U) used 9.9 vCPU-hours.", "A calculation may also rest on runs that weren't added for it."]}}